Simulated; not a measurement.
{"material": "amorphous SiO₂/largely crystalline HfO₂ with an oxide layer of 50% B and 50% Ce", "family": "dipole layers between amorphous silica and largely crystalline hafnia", "design": {"dopant": "B", "codopant": "Ce", "share": 50}, "added_cations_1e14_per_cm2": {"B": 3.63, "Ce": 3.63}, "method": "Learned potentials made this structure. NEP89 quenched the two films, and PET-MAD relaxed them, and then, with every mass set to 25 u, melted the middle of the stack at 5000 K, held it at 3200 K for 4.5 ps, cooled it to 1400 K in 9 ps and then to 100 K, and relaxed it. r²SCAN at 500 eV (PAW, Γ point, dipole correction) then relaxed it for up to 12 steps, towards 0.12 eV/Å. Atoms tagged 0 stayed where the potentials put them, and those tagged 2 moved as one body. The undoped stacks' and crystalline oxides' values were calculated beforehand in the DFT code, with the same PAW files. A threshold shift is the vacuum step of a blank, which is the same stack with a layer of HfO₂, less this stack's.", "check_against_measurements": "This method missed its check: for six elements, differences between mean shifts were 0.32 V off, where 0.25 was allowed and predicting no change gives 0.44. That supports a large change's direction, and not its size. The other quantities are unchecked. No measured shift was compared for B. No measured shift was compared for Ce.", "limits": "There is no silicon channel, gate metal or fixed charge, and the layer was put at the interface by hand. The potentials have no explicit long-range electrostatics. PET-MAD's energies favour large dipoles more than r²SCAN's do, so it probably exaggerates differences between layers. The slab's free faces can set its gap. The melt's height is fixed by an assumed volume for each oxide, which the added thickness mostly repeats.", "note": "This is one small glass. Its step scatters from glass to glass by 0.6 to 1.2 V, depending on the layer, so only the mean of many is a prediction. A state's shares are as the DFT code divides it among the atoms, and another division would give other shares.", "zero_of_the_shifts": "The blank only adds HfO₂ to HfO₂, which should shift nothing, yet its vacuum step lies 0.26 ± 0.05 V from that of the stack with no layer, for an unknown cause. So the zero of these shifts is unsure by about that much, and those from the blank were mostly more negative than the measured ones.", "threshold_shift_of_all_cells_V": {"mean": -0.518, "standard_error": 0.064, "cells": 124, "mean_from_the_stack_with_no_layer": -0.257}, "r2SCAN": {"vacuum_step_hafnia_less_silica_eV": -1.096, "slab_gap_eV": 1.61, "highest_filled_state_shares": {"Si": 0.0, "O": 0.95, "Hf": 0.04, "Ce": 0.01, "B": 0.0}, "lowest_empty_state_shares": {"Si": 0.0, "O": 0.03, "Hf": 0.0, "Ce": 0.97, "B": 0.0}, "threshold_shift_V": -0.277, "largest_force_left_eV_per_angstrom": 0.082, "dopants": {"B": {"effective_coordination_number": 3.19, "oxygen_bond_angstrom": 1.402, "share_of_its_oxygens_on_Si": 0.23, "share_of_its_oxygens_on_Hf": 0.54}, "Ce": {"effective_coordination_number": 4.25, "oxygen_bond_angstrom": 2.202, "share_of_its_oxygens_on_Si": 0.2, "share_of_its_oxygens_on_Hf": 0.53}}, "Si_O_Si_bridges": 45, "oxygens_on_one_Si": 6, "O_O_bonds": 0}, "structure_from_the_learned_potentials": {"cell_angstrom": [10.5, 10.5, 29.0], "elements": "Si Si Si O Si O Si O O O O Si Si Si Si O O Si O Si Si O O Si O Si O O Si O O Si O Si O Si Si O Si Si Si O O O O O O O O Si O O O O Si O O O O O O O O O O O O O O O O O O Hf Hf O O O O O O O O O Hf O O O O O O O O Hf O O O Hf O Hf O O Hf O Hf Hf Hf O O O Hf O O Hf Hf O O Hf O O Hf Hf O O O Hf Hf O O Hf Hf O Hf O O O O Hf Hf O O Hf O O O Ce B O O B O Ce O Ce O O Ce B O O O O O O O B", "tags": "1011110001110111010111011010011010000100011100000101010010010000010101112111121121112221222121112212112211222222221122221121211112112121121212211111111111111111111111", "positions_angstrom": [[2.915, 6.536, 11.455], [4.583, 10.281, 6.152], [5.62, 5.837, 11.08], [0.92, 1.127, 11.102], [9.814, 8.968, 11.911], [8.098, 3.87, 10.209], [7.96, 3.932, 8.537], [3.571, 0.845, 5.394], [2.392, 4.998, 7.656], [3.308, 2.547, 11.256], [5.796, 6.724, 9.731], [8.455, 6.417, 11.794], [2.43, 1.911, 5.911], [2.526, 1.112, 11.211], [4.839, 2.761, 10.592], [3.052, 0.517, 9.804], [4.439, 0.126, 7.754], [1.871, 4.97, 13.66], [9.932, 1.533, 7.41], [8.451, 3.706, 11.827], [9.816, 1.143, 11.169], [4.416, 6.357, 11.996], [4.771, 2.489, 8.932], [2.143, 9.225, 12.946], [5.311, 4.292, 10.755], [3.667, 1.329, 8.556], [3.007, 6.442, 9.846], [2.744, 3.464, 5.482], [8.448, 7.494, 6.708], [10.308, 8.576, 10.401], [2.872, 0.088, 12.441], [3.612, 7.319, 6.439], [0.906, 6.058, 14.413], [7.721, 10.218, 5.97], [0.664, 5.128, 5.79], [2.115, 6.365, 8.487], [6.062, 6.389, 8.177], [9.503, 2.502, 11.923], [2.249, 4.91, 6.031], [8.604, 1.15, 8.264], [9.87, 1.815, 5.806], [1.926, 5.397, 12.093], [0.564, 9.268, 12.831], [8.722, 6.581, 10.199], [9.361, 3.34, 5.469], [0.924, 1.578, 5.341], [7.606, 2.42, 8.079], [9.434, 7.773, 7.986], [8.337, 8.736, 5.668], [9.916, 7.334, 9.426], [4.711, 6.505, 7.317], [5.795, 1.737, 11.383], [7.852, 10.403, 7.583], [9.085, 10.403, 11.926], [9.651, 4.77, 6.212], [9.295, 4.494, 7.785], [0.644, 6.351, 9.142], [6.132, 10.405, 5.625], [3.072, 6.178, 5.382], [7.394, 3.405, 13.044], [4.128, 8.732, 5.852], [7.008, 7.414, 7.402], [8.808, 6.131, 5.878], [6.715, 4.896, 8.167], [2.352, 7.602, 7.448], [9.692, 3.439, 18.041], [8.712, 0.802, 5.227], [2.573, 8.008, 11.998], [2.51, 1.845, 7.538], [9.111, 1.003, 9.744], [6.902, 6.106, 12.007], [9.219, 5.083, 12.303], [8.7, 1.736, 23.7], [3.384, 7.201, 19.677], [8.602, 0.011, 19.504], [2.382, 8.959, 14.546], [5.738, 7.561, 15.766], [8.67, 3.487, 21.745], [1.396, 3.478, 14.183], [1.615, 3.781, 18.898], [1.016, 8.722, 23.773], [4.706, 8.701, 20.16], [7.147, 5.297, 19.823], [4.333, 5.172, 19.976], [4.825, 5.224, 22.23], [8.704, 8.729, 23.709], [8.667, 10.476, 21.753], [1.546, 6.672, 19.148], [5.944, 3.478, 21.933], [3.454, 1.729, 23.712], [8.673, 6.986, 21.744], [4.664, 1.732, 20.199], [0.7, 6.981, 21.944], [3.379, 3.231, 19.648], [4.274, 6.803, 17.971], [9.756, 5.175, 20.036], [3.456, 8.72, 23.7], [7.414, 6.978, 23.326], [2.346, 1.387, 19.15], [10.08, 5.233, 22.231], [7.141, 3.721, 17.845], [7.47, 8.903, 19.484], [7.409, 3.482, 23.326], [3.421, 6.958, 21.752], [8.227, 7.091, 19.512], [3.853, 10.465, 19.52], [10.08, 8.728, 22.243], [3.415, 10.481, 21.755], [3.416, 3.469, 21.746], [3.454, 5.216, 23.706], [10.081, 1.73, 22.238], [1.014, 1.73, 23.768], [1.011, 5.23, 23.764], [7.412, 10.48, 23.334], [8.682, 9.975, 15.842], [9.728, 7.083, 18.16], [0.692, 3.48, 21.947], [2.165, 10.476, 23.343], [6.265, 8.726, 23.757], [0.694, 10.477, 21.96], [8.364, 3.563, 19.613], [5.693, 5.213, 18.266], [6.259, 5.229, 23.755], [10.318, 10.456, 18.124], [8.701, 5.237, 23.697], [0.34, 5.26, 18.253], [6.278, 1.722, 17.746], [4.245, 2.134, 14.117], [7.358, 1.722, 19.563], [2.164, 6.972, 23.337], [0.645, 8.536, 18.516], [2.377, 9.045, 19.348], [4.824, 1.73, 22.236], [9.928, 8.796, 20.141], [6.262, 1.735, 23.759], [9.924, 1.784, 20.05], [7.503, 5.94, 15.487], [4.832, 8.724, 22.233], [0.609, 1.924, 18.314], [5.94, 10.479, 21.949], [5.003, 5.022, 16.278], [2.164, 3.476, 23.334], [5.946, 6.974, 21.935], [7.874, 0.461, 17.416], [3.35, 5.131, 14.312], [3.826, 3.309, 15.684], [7.087, 7.162, 16.281], [1.832, 5.611, 16.605], [9.794, 2.688, 15.135], [0.767, 5.691, 15.737], [1.708, 8.439, 16.697], [3.852, 6.918, 15.819], [4.567, 3.249, 18.029], [6.241, 1.541, 13.552], [7.017, 6.694, 17.71], [0.151, 9.68, 15.391], [8.136, 4.078, 15.62], [1.338, 9.064, 15.549], [8.008, 8.239, 16.114], [6.29, 2.396, 15.77], [8.914, 7.778, 12.528], [7.573, 0.168, 14.391], [4.853, 0.358, 17.872], [1.367, 2.404, 16.322], [10.086, 5.286, 16.255], [0.636, 2.838, 15.226]]}, "structure_after_r2SCAN": {"cell_angstrom": [10.5, 10.5, 29.0], "elements": "Si Si Si O Si O Si O O O O Si Si Si Si O O Si O Si Si O O Si O Si O O Si O O Si O Si O Si Si O Si Si Si O O O O O O O O Si O O O O Si O O O O O O O O O O O O O O O O O O Hf Hf O O O O O O O O O Hf O O O O O O O O Hf O O O Hf O Hf O O Hf O Hf Hf Hf O O O Hf O O Hf Hf O O Hf O O Hf Hf O O O Hf Hf O O Hf Hf O Hf O O O O Hf Hf O O Hf O O O Ce B O O B O Ce O Ce O O Ce B O O O O O O O B", "tags": "1011110001110111010111011010011010000100011100000101010010010000010101112111121121112221222121112212112211222222221122221121211112112121121212211111111111111111111111", "positions_angstrom": [[3.004, 6.67, 11.381], [4.583, 10.281, 6.152], [5.662, 5.888, 11.07], [0.894, 1.232, 11.083], [9.87, 8.966, 11.895], [8.107, 3.892, 10.202], [7.96, 3.932, 8.537], [3.571, 0.845, 5.394], [2.392, 4.998, 7.656], [3.295, 2.636, 11.202], [5.845, 6.764, 9.723], [8.501, 6.436, 11.778], [2.43, 1.911, 5.911], [2.5, 1.216, 11.174], [4.842, 2.82, 10.58], [3.022, 0.548, 9.802], [4.439, 0.126, 7.754], [1.982, 5.172, 13.597], [9.932, 1.533, 7.41], [8.456, 3.755, 11.813], [9.793, 1.161, 11.173], [4.489, 6.5, 11.967], [4.771, 2.489, 8.932], [2.205, 9.323, 12.859], [5.287, 4.362, 10.738], [3.667, 1.329, 8.556], [3.072, 6.493, 9.786], [2.744, 3.464, 5.482], [8.448, 7.494, 6.708], [10.356, 8.585, 10.381], [2.859, 0.234, 12.418], [3.612, 7.319, 6.439], [1.032, 6.311, 14.285], [7.721, 10.218, 5.97], [0.664, 5.128, 5.79], [2.115, 6.365, 8.487], [6.062, 6.389, 8.177], [9.402, 2.476, 11.969], [2.249, 4.91, 6.031], [8.604, 1.15, 8.264], [9.87, 1.815, 5.806], [2.021, 5.54, 12.024], [0.624, 9.244, 12.817], [8.738, 6.602, 10.185], [9.361, 3.34, 5.469], [0.924, 1.578, 5.341], [7.606, 2.42, 8.079], [9.434, 7.773, 7.986], [8.337, 8.736, 5.668], [9.937, 7.344, 9.418], [4.711, 6.505, 7.317], [5.808, 1.841, 11.415], [7.852, 10.403, 7.583], [9.127, 10.386, 11.921], [9.651, 4.77, 6.212], [9.295, 4.494, 7.785], [0.658, 6.345, 9.16], [6.132, 10.405, 5.625], [3.072, 6.178, 5.382], [7.381, 3.571, 13.033], [4.128, 8.732, 5.852], [7.008, 7.414, 7.402], [8.808, 6.131, 5.878], [6.715, 4.896, 8.167], [2.352, 7.602, 7.448], [9.876, 3.852, 17.972], [8.712, 0.802, 5.227], [2.679, 8.172, 11.85], [2.51, 1.845, 7.538], [9.089, 1.008, 9.751], [6.95, 6.118, 12.001], [9.286, 5.105, 12.265], [8.904, 2.176, 23.592], [3.588, 7.626, 19.567], [8.783, 0.418, 19.423], [2.552, 9.098, 14.441], [5.944, 7.949, 15.653], [8.874, 3.926, 21.637], [1.463, 3.707, 14.096], [1.813, 4.198, 18.76], [1.22, 9.162, 23.665], [4.899, 9.133, 20.044], [7.324, 5.702, 19.714], [4.53, 5.6, 19.875], [5.029, 5.664, 22.121], [8.908, 9.168, 23.601], [8.872, 10.915, 21.645], [1.748, 7.095, 19.037], [6.149, 3.917, 21.825], [3.659, 2.168, 23.604], [8.877, 7.426, 21.636], [4.874, 2.167, 20.071], [0.904, 7.42, 21.836], [3.557, 3.66, 19.56], [4.47, 7.188, 17.854], [9.937, 5.622, 19.93], [3.66, 9.159, 23.592], [7.618, 7.417, 23.218], [2.522, 1.821, 19.088], [10.284, 5.672, 22.123], [7.326, 4.106, 17.731], [7.676, 9.293, 19.415], [7.613, 3.922, 23.218], [3.625, 7.398, 21.644], [8.431, 7.486, 19.411], [4.015, 10.889, 19.438], [10.284, 9.167, 22.134], [3.619, 10.921, 21.647], [3.62, 3.908, 21.638], [3.658, 5.655, 23.598], [10.285, 2.17, 22.13], [1.218, 2.17, 23.66], [1.215, 5.67, 23.656], [7.616, 10.919, 23.226], [8.969, 10.37, 15.879], [9.927, 7.513, 18.05], [0.897, 3.92, 21.839], [2.369, 10.915, 23.235], [6.469, 9.165, 23.649], [0.898, 10.917, 21.852], [8.546, 3.98, 19.527], [5.87, 5.62, 18.156], [6.464, 5.668, 23.647], [10.452, 10.862, 17.948], [8.905, 5.676, 23.588], [0.529, 5.684, 18.157], [6.425, 2.105, 17.73], [4.322, 2.329, 14.13], [7.552, 2.15, 19.51], [2.368, 7.411, 23.228], [0.844, 8.955, 18.417], [2.559, 9.469, 19.266], [5.028, 2.169, 22.127], [10.15, 9.258, 20.032], [6.466, 2.174, 23.65], [10.124, 2.18, 19.954], [7.716, 6.344, 15.345], [5.036, 9.163, 22.125], [0.789, 2.34, 18.241], [6.144, 10.918, 21.841], [5.209, 5.39, 16.144], [2.368, 3.916, 23.226], [6.15, 7.414, 21.827], [7.996, 0.842, 17.386], [3.457, 5.344, 14.258], [4.014, 3.602, 15.635], [7.301, 7.556, 16.16], [1.981, 6.0, 16.483], [9.901, 2.978, 15.137], [0.904, 6.033, 15.628], [1.987, 8.789, 16.649], [4.051, 7.252, 15.697], [4.743, 3.687, 17.942], [6.333, 1.697, 13.579], [7.232, 7.072, 17.582], [0.414, 10.0, 15.329], [8.256, 4.44, 15.559], [1.574, 9.341, 15.483], [8.219, 8.648, 16.022], [6.354, 2.726, 15.728], [8.963, 7.788, 12.515], [7.886, 0.59, 14.425], [4.978, 0.769, 17.76], [1.512, 2.71, 16.255], [10.227, 5.649, 16.17], [0.749, 3.108, 15.171]]}, "run_times": ["melt and quench of 2 cells with the learned potential PET-MAD, 64 runs (166 atoms): 3,548 to 6,232 s each on 4 vCPUs (AMD EPYC, Intel Xeon).", "r²SCAN relaxation, 127 runs (166 atoms): 503 to 9,206 s each on 16 vCPUs (AMD EPYC, Intel Xeon).", "HSE06 single point, 4 runs (166 atoms): 653 to 1,732 s each on 16 vCPUs (AMD EPYC, Intel Xeon)."]}